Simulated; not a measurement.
{"formula": "Ca2Fe12As7", "space_group": "Pm", "property": "orbital make-up of the electronic states", "method": {"name": "r²SCAN, with Löwdin's projections of the states", "program": "our DFT code", "known_error": "In our tests on 61 crystals, our DFT code and VASP agreed within 0.05 eV on a centre and 1 point on a share nine times in ten, but another choice of orbitals often changes a share by 10 to 60% of itself, and typically moves a centre by 0.1 eV, or by 0.3 for an early metal's d and 0.7 for a metal's p."}, "notes": ["Our DFT code projects the states on free atoms' orbitals, made orthogonal by Löwdin's method, and our own script averages over energy, so counts and shares are approximate.", "A shell's centre is the mean energy of the middle 80% of its filled states, over all its element's atoms, and its marks are the means around their 10% and 90% points. Its count includes its share of the bonds, so a formally empty shell has one too.", "Energies are from the Fermi level, and states are counted down to −12 eV, or −17 for As 4s and As 4p. A shell may have gaps between its marks, so its centre is a mean and needn't be a level. Weight in a distant band can pull a mark far out, and the centre too.", "Densities of states are of both spins, and are converged to about 5%, except beside narrow peaks and in dips. Those at the Fermi level are averaged over about 0.1 eV, so beside a steep edge they take in its tail.", "The rest of the states lies in shells that aren't named, such as most elements' outer s, or in no orbital, as between the atoms. Most metals' empty p shells aren't projected on, so their neighbours' counts and shares take in part of that weight.", "The empty d shell of Ca is projected on for the shares, and not for the counts.", "The d shell of Ca is wide enough to take in part of the neighbours' states, so its weight at the Fermi level can be too high.", "The remaining notes are on the crystal's structure and ground state.", "r²SCAN puts the magnetic metals Cr, Fe and Co too low in energy beside many of their compounds, so one that has been made can seem unstable, most of all where that element is among its competing phases.", "r²SCAN can give a metal moments that are too large, or that the real one lacks, and can choose the wrong order."], "caution": "The crystal's structure or ground state is in some doubt; see the notes after the results.", "structure": {"cell": {"a": 9.865, "b": 3.664, "c": 9.899, "beta": 119.14}, "sites": [["Ca", "1a", 0, 0, 0], ["Ca", "1b", 0.3217, 0.5, 0.6559], ["Fe", "1a", 0.0997, 0, 0.3676], ["Fe", "1a", 0.2618, 0, 0.8813], ["Fe", "1a", 0.3852, 0, 0.2151], ["Fe", "1a", 0.6175, 0, 0.7167], ["Fe", "1a", 0.766, 0, 0.1623], ["Fe", "1a", 0.8171, 0, 0.6098], ["Fe", "1b", 0.0461, 0.5, 0.7542], ["Fe", "1b", 0.2351, 0.5, 0.285], ["Fe", "1b", 0.5422, 0.5, 0.1309], ["Fe", "1b", 0.585, 0.5, 0.4863], ["Fe", "1b", 0.7006, 0.5, 0.9502], ["Fe", "1b", 0.8686, 0.5, 0.4024], ["As", "1a", 0.0628, 0, 0.5956], ["As", "1a", 0.3834, 0, 0.4626], ["As", "1a", 0.5186, 0, 0.9105], ["As", "1a", 0.658, 0, 0.3389], ["As", "1b", 0.2476, 0.5, 0.0363], ["As", "1b", 0.8004, 0.5, 0.7657], ["As", "1b", 0.9516, 0.5, 0.2023]], "relaxed_in": "r²SCAN", "starting_structure": "a guess, made by putting other elements into another crystal's structure, and relaxing or resizing it with learned potentials"}, "values": {"filled_shells": {"Fe 3d": {"electrons_per_atom": 6.7, "centre_eV": -2.97, "lower_mark_eV": -5.0, "upper_mark_eV": -0.9}, "As 4s": {"electrons_per_atom": 1.7, "centre_eV": -12.4, "lower_mark_eV": -13.2, "upper_mark_eV": -8.3}, "As 4p": {"electrons_per_atom": 4.2, "centre_eV": -4.53, "lower_mark_eV": -6.7, "upper_mark_eV": -1.5}}, "states_at_the_fermi_level_per_eV_per_atom": 0.41, "mean_states_per_eV_per_atom_in_ranges_from_the_fermi_level": {"−1.5 to 0 eV": 0.66, "−0.3 to 0 eV": 0.4, "0 to 0.3 eV": 0.45, "0 to 1.5 eV": 0.87}, "shares_at_the_fermi_level_percent": {"Fe 3d": 79, "As 4p": 11, "Ca 3d": 3, "As 4s": 1, "the rest": 6}, "states_at_the_fermi_level_per_eV_per_atom_of_its_element": {"Ca 3d": 0.14, "Fe 3d": 0.56, "As 4s": 0.011, "As 4p": 0.13}}, "ground_state": {"method": "r²SCAN", "program": "our DFT code", "energy_above_hull_meV_per_atom": 66, "magnetic_order": "antiferromagnetic"}, "notes_on_the_results": {"notes": ["Within 1.5 eV of the Fermi level the density of states, per eV and atom and averaged over about 0.1 eV, is highest (1.35) at +1.00 eV. Within 1.5 eV of the Fermi level it is lowest (0.37) at −0.10 eV.", "The remaining notes are on the crystal's structure and ground state.", "The crystal's relaxation began in space group P-6 with 21 atoms in the primitive cell, and didn't keep that symmetry.", "A non-collinear magnetic order, of which none was calculated, is likely to be lower."]}, "run_times": {"this_property": ["Our DFT code, r²SCAN single point with density of states, 2 runs (42 atoms, 120 k-points, 504-point k-mesh for the density of states, spin-polarised): 25 to 54 min each on 16 vCPUs.", "Of these, the runs added for the analysis of the shells (methods run: r²SCAN) used 14 vCPU-hours.", "Of these, the runs added for the analysis of the Fermi level (methods run: r²SCAN) used 6.7 vCPU-hours.", "A calculation may also rest on runs that weren't added for it."]}}